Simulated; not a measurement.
{"formula": "K2Cu3RuF12", "space_group": "R-3m", "property": "Bader charges", "method": {"name": "r²SCAN+U (U = 3 eV on Cu), with Bader's analysis of the density", "program": "our DFT code", "known_error": "In our tests on over 100 crystals, our DFT code's and VASP's mean charges of an element differed by 0.01 e in the median, and by about 0.3 e at most, in perchlorates, where our DFT code's match a calculation with all the electrons."}, "notes": ["Sites are numbered by element in the order of the structure's list, and are given only where an element's atoms differ by 0.05 e or more.", "A Bader charge is not an oxidation state: in a salt it's usually smaller, and in an alloy it also counts how the atoms share the space.", "Our own script averages the atoms' charges, and gives any maximum of the density on a bond between two like atoms of a non-metal or metalloid to those atoms.", "The remaining notes are on the crystal's structure and ground state.", "r²SCAN+U can choose the wrong magnetic order, or give one to a crystal that really has none.", "Where Cu is beyond divalent, the gap and the moments can be false: r²SCAN with a U gave both to LaCuO₃, whose films are paramagnetic metals (Wang et al., arXiv:2504.07369, 2025)."], "caution": "The crystal's structure or ground state is in some doubt; see the notes after the results.", "structure": {"cell": {"a": 6.974, "c": 19.692}, "sites": [["K", "6c", 0, 0, 0.4006], ["Cu", "9d", 0.5, 0, 0.5], ["Ru", "3a", 0, 0, 0], ["F", "18h", 0.1344, 0.8656, 0.9476], ["F", "18h", 0.1346, 0.8654, 0.1895]], "relaxed_in": "r²SCAN+U (U = 3 eV on Cu)", "starting_structure": "a calculated one from the Alexandria database"}, "values": {"mean_charges_e": {"K": 0.94, "Cu": 1.45, "Ru": 2.19, "F": -0.7}, "charges_of_unlike_sites_e": {"F1": -0.67, "F2": -0.73}, "mean_basin_volumes_Å3": {"K": 23.5, "Cu": 9.1, "Ru": 10.6, "F": 15.0}}, "ground_state": {"method": "r²SCAN+U", "program": "our DFT code", "energy_above_hull_meV_per_atom": 41, "magnetic_order": "ferrimagnetic", "kind_of_order_is_decided_in_this_method": false}, "notes_on_the_results": {"notes": ["The basins leave out 4% of the cell, where the density is under 0.001 electrons per bohr³.", "The remaining notes are on the crystal's structure and ground state.", "The magnetic order is undecided, since the lowest states are too close to rank with confidence.", "The crystal has moments on Ru, which has no U, and in our tests on such compounds the gap in r²SCAN+U was typically a third of HSE06's.", "The ground state leaves out spin–orbit coupling, which is strong on Ru, and can change or remove the moments, and with them the order and any gap."]}, "run_times": {"this_property": ["Our DFT code, r²SCAN+U single point with Bader charges (18 atoms, 200 k-points, spin-polarised): 7.1 min on 16 vCPUs (Intel Xeon)."]}}